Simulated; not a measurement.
{"formula": "SiC", "space_group": "P6_3mc", "property": "a dopant's or impurity's charge states, levels and formation energy", "of": {"defect": "interstitial Pd"}, "series": ["Guests between the atoms in SiC (P6_3mc)", "Pd between the atoms in different crystals"], "results": {"r²SCAN": {"method": {"name": "r²SCAN supercell at one k-point, searched from several starting structures in PBEsol, with more supplied afterwards, corrected for its size, and set against HSE06's band edges, with the energies of the states that are stable or nearly so from a larger supercell of 184 atoms", "program": "VASP 6.6.1 for the supercells and the alignment of the band edges, and our DFT code for the host's permittivities, gap in HSE06 and competing phases, with our own scripts for the search, the relaxations and the size correction", "known_error": "As it's run here, against 10 measured levels of interstitials (all in Si or Ge), this method was 0.08 eV off on average, or 7% of the gap (18% at worst), where guessing mid-gap is 27% off. Any that it didn't find in the gap (2) count as at its edge. That passed our mark. As it's run here, against 33 measured levels of 4d and 5d metals on a site (21 in Si or Ge), this method was 0.18 eV off on average, or 14% of the gap (35% at worst), and mostly too high, where guessing mid-gap is 26% off. Any that it didn't find in the gap (5) count as at its edge. That passed our mark. The tests of the method as it's run here weren't blind: the calculation, and our rules for which values count, were refined after results on those cases had been seen, though nothing was fitted to them. Formation energies were checked only for 8 interstitial 3d metals in Si, and were 0.43 eV (16%) from measured ones on average, and mostly too low.", "formation_energies": "They are VASP's, all lowered by 0.09 eV, which is our DFT code's difference from it on single points at a charge of 0, each with its own elements. That is because VASP's PAW files here are lighter."}, "values": {"host_band_gap_in_HSE06_eV": 3.14, "stable_charges": [4, 2, 1, 0], "further_charges_may_be_stable": true, "transition_levels": [{"charges": "+4/+2", "above_valence_band_eV": 0.2, "below_conduction_band_eV": 2.94}, {"charges": "+2/+1", "above_valence_band_eV": 0.35, "below_conduction_band_eV": 2.79}, {"charges": "+1/0", "above_valence_band_eV": 1.11, "below_conduction_band_eV": 2.03}], "formation_energy_with_fermi_level_at_valence_band_top_eV": {"+4": 6.63, "+3": 7.14, "+2": 7.03, "+1": 7.37, "0": 8.48}, "formation_energy_with_fermi_level_in_mid_gap_eV": 8.48, "growth_for_these_energies": {"favours_the_defect": "most", "chemical_potentials_from_elements_at_0_K_eV": {"Pd": -0.73}, "in_equilibrium_with": ["elemental C", "solid Pd₂Si from the Materials Project"]}, "unpaired_electrons": {"+4": 0, "+2": 0, "+1": 1, "0": 0}, "capture_of_a_carrier": {"charge_before": 1, "captures": "electron", "zero_phonon_line_eV": 2.03, "relaxation_energy_eV": 0.42, "mean_phonon_energy_meV": 69, "huang_rhys_factor": 6.1, "classical_barrier_to_nonradiative_capture_eV": 1.53, "emission_peak_if_radiative_eV": 1.61, "emission_width_at_300_K_eV": 0.43}}, "bader_charges": {"method": "Bader's partition of r²SCAN's density in our DFT code, on VASP's structures and spins, in units of e. They are usually much smaller than formal charges.", "by_the_cell's_charge": {"+4": {"guest": -1.11, "nearest_neighbours": [{"element": "Si", "count": 4, "mean_charge": 2.75, "in_the_perfect_crystal": 2.89}, {"element": "C", "count": 1, "mean_charge": -2.83, "in_the_perfect_crystal": -2.89}]}, "+2": {"guest": -0.54, "nearest_neighbours": [{"element": "Si", "count": 2, "mean_charge": 2.75, "in_the_perfect_crystal": 2.9}, {"element": "C", "count": 3, "mean_charge": -2.26, "in_the_perfect_crystal": -2.89}]}, "+1": {"guest": -0.57, "nearest_neighbours": [{"element": "Si", "count": 3, "mean_charge": 2.78, "in_the_perfect_crystal": 2.9}, {"element": "C", "count": 3, "mean_charge": -2.43, "in_the_perfect_crystal": -2.89}]}, "0": {"guest": -0.7, "nearest_neighbours": [{"element": "Si", "count": 3, "mean_charge": 2.78, "in_the_perfect_crystal": 2.9}, {"element": "C", "count": 3, "mean_charge": -2.56, "in_the_perfect_crystal": -2.89}]}}}, "second_code": {"method": "Our DFT code repeated the stable states in r²SCAN as single points on VASP's structures and spins, with its own PAW files and its own energies of the elements. It then searched each for a lower electronic state, with the spin free and the atoms held. The structures, the band edges, any change in a larger supercell and any hydrogen-like estimate are taken from the first calculation, so those aren't checked.", "levels_above_valence_band": {"(+4/+2)": {"VASP_eV": 0.2, "dft_eV": 0.21, "difference_as_percent_of_the_gap": 0.5}, "(+2/+1)": {"VASP_eV": 0.35, "dft_eV": 0.34, "difference_as_percent_of_the_gap": -0.1}, "(+1/0)": {"VASP_eV": 1.11, "dft_eV": 1.09, "difference_as_percent_of_the_gap": -0.6}}, "formation_energy_from_the_elements_in_mid_gap": {"VASP_eV": 7.84, "dft_eV": 7.75, "difference_as_percent": -1.1}, "search_by_charge": {"+4": "It found no state more than 0.05 eV lower.", "+2": "It found no state more than 0.05 eV lower.", "+1": "It found no state more than 0.05 eV lower.", "0": "It found no state more than 0.05 eV lower."}}, "g0w0": {"method": "Our DFT code ran G₀W₀ from r²SCAN, without spin–orbit coupling, on the host's own cell, with a k-mesh of 6×6×2, and on the defect's closed shells, with the supercell's 96 sites and one k-point. A closed shell's quasiparticle gives the level with the atoms held, and our own code corrects that for the cell's size, taking its charge as a point. VASP's energy of the relaxation that follows is added where an electron leaves, and subtracted where one arrives. A level that takes several electrons at once is the mean of its steps. These levels weren't converged in the cell's size or checked against measurements, and a d or f level can depend strongly on the functional from which G₀W₀ starts.", "host's_gap_eV": 3.47, "levels": {"(+2/+1)": {"r²SCAN's_level_as_percent_of_HSE06's_gap": 11, "G₀W₀'s_level_above_its_valence_band_eV": 0.38, "as_percent_of_its_gap": 11, "steps": [{"from_charge": 2, "to_charge": 1, "G₀W₀'s_level_with_the_atoms_held_eV": 0.84, "r²SCAN's_relaxation_energy_eV": 0.41, "change_in_a_larger_supercell_eV": -0.04}]}, "(+1/0)": {"r²SCAN's_level_as_percent_of_HSE06's_gap": 35, "G₀W₀'s_level_above_its_valence_band_eV": 1.1, "as_percent_of_its_gap": 32, "steps": [{"from_charge": 0, "to_charge": 1, "G₀W₀'s_level_with_the_atoms_held_eV": 0.7, "r²SCAN's_relaxation_energy_eV": 0.34, "further_fall_to_the_orientation_as_found_eV": 0.07, "note": "That relaxation is to the final state as relaxed again from its copy nearest the initial structure. The further fall is probably an artefact of this supercell and its k-point. It enters the level as a relaxation does, since the larger supercell's change counts from the orientation as found.", "change_in_a_larger_supercell_eV": -0.01}]}}}}, "HSE06": {"method": {"name": "HSE06 supercell at one k-point, with the atoms relaxed from where r²SCAN left them after a search in PBEsol, and from the structures that were supplied afterwards, and corrected for its size, with r²SCAN's changes of energy in a larger supercell of 184 atoms", "program": "Our DFT code, after the semilocal runs in VASP 6.6.1, with our own scripts for the search, the relaxations and the size correction", "known_error": "As it's run here, against 9 measured levels of interstitials (all in Si or Ge), this method was 0.13 eV off on average, or 12% of the gap (28% at worst), where guessing mid-gap is 26% off. Any that it didn't find in the gap (2) count as at its edge. That missed our pass mark, since it lacked over a fifth of the levels. It gave no value for 1 more. As it's run here, against 33 measured levels of 4d and 5d metals on a site (21 in Si or Ge), this method was 0.12 eV off on average, or 10% of the gap (32% at worst), and mostly too high, where guessing mid-gap is 26% off. Any that it didn't find in the gap (6) count as at its edge. That passed our mark. The tests of the method as it's run here weren't blind: the calculation, and our rules for which values count, were refined after results on those cases had been seen, though nothing was fitted to them."}, "values": {"host_band_gap_eV": 3.14, "stable_charges": [4, 2, 1, 0], "further_charges_may_be_stable": true, "transition_levels": [{"charges": "+4/+2", "above_valence_band_eV": 0.03, "below_conduction_band_eV": 3.11}, {"charges": "+2/+1", "above_valence_band_eV": 0.19, "below_conduction_band_eV": 2.95}, {"charges": "+1/0", "above_valence_band_eV": 0.92, "below_conduction_band_eV": 2.22}], "capture_of_a_carrier": {"charge_before": 1, "captures": "electron", "zero_phonon_line_eV": 2.22, "relaxation_energy_eV": 0.45, "mean_phonon_energy_meV": 72, "huang_rhys_factor": 6.2, "classical_barrier_to_nonradiative_capture_eV": 1.76, "emission_peak_if_radiative_eV": 1.78, "emission_width_at_300_K_eV": 0.45}}}, "DD-RSH-CAM": {"method": {"name": "DD-RSH-CAM supercell at one k-point, with the atoms relaxed from where r²SCAN left them after a search in PBEsol, and from the structures that were supplied afterwards, and corrected for its size, with r²SCAN's changes of energy in a larger supercell of 184 atoms", "program": "Our DFT code, after the semilocal runs in VASP 6.6.1, with our own scripts for the search, the relaxations and the size correction", "known_error": "As it's run here, against 9 measured levels of interstitials (all in Si or Ge), this method was 0.23 eV off on average, or 20% of the gap (54% at worst), and mostly too high, where guessing mid-gap is 26% off. Any that it didn't find in the gap (2) count as at its edge. That missed our pass mark, since it lacked over a fifth of the levels. It gave no value for 1 more. As it's run here, against 31 measured levels of 4d and 5d metals on a site (21 in Si or Ge), this method was 0.17 eV off on average, or 13% of the gap (32% at worst), and mostly too high, where guessing mid-gap is 25% off. Any that it didn't find in the gap (6) count as at its edge. That passed our mark. It gave no value for 2 more. The tests of the method as it's run here weren't blind: the calculation, and our rules for which values count, were refined after results on those cases had been seen, though nothing was fitted to them."}, "values": {"host_band_gap_eV": 3.34, "stable_charges": [4, 2, 1, 0], "further_charges_may_be_stable": true, "transition_levels": [{"charges": "+4/+2", "above_valence_band_eV": 0.26, "below_conduction_band_eV": 3.08}, {"charges": "+2/+1", "above_valence_band_eV": 0.31, "below_conduction_band_eV": 3.03}, {"charges": "+1/0", "above_valence_band_eV": 1.06, "below_conduction_band_eV": 2.28}], "capture_of_a_carrier": {"charge_before": 1, "captures": "electron", "zero_phonon_line_eV": 2.28, "relaxation_energy_eV": 0.45, "mean_phonon_energy_meV": 73, "huang_rhys_factor": 6.1, "classical_barrier_to_nonradiative_capture_eV": 1.89, "emission_peak_if_radiative_eV": 1.84, "emission_width_at_300_K_eV": 0.45}}}}, "agreement": "The functionals r²SCAN, HSE06 and DD-RSH-CAM agree that this defect can turn positive (a donor level), and that it is stable at a charge of +4, +2, +1 and 0. A level counts here however deep it is, and needn't dope the crystal. Further charges may be stable in each. Of the levels that can be compared, (+4/+2) differs most: r²SCAN, HSE06 and DD-RSH-CAM put it 6%, 1% and 8% of the way up their gaps, and differ by 7% of the gap. These results aren't independent: they share the structures that were supplied, the hybrids otherwise start from r²SCAN's structures and spins, or from each other's, and try no other charge, and r²SCAN takes HSE06's band edges.", "formation_energy_from_the_elements_in_mid_gap": {"about": "The guest comes from its element at 0 K, and any atom that it replaces returns to its own, so no compound limits their chemical potentials. The Fermi level is in the middle of HSE06's gap, and each method has its own lowest charge there. The elements have r²SCAN's structures and magnetic orders in each method, but for weak moments and moves worth under 0.05 eV, and any change that r²SCAN found in a larger supercell is added in each. Unless it's noted otherwise, the r²SCAN and rev-vdW-DF2 values are VASP's, shifted by our DFT code's difference from it on single points in r²SCAN. The HSE06 value comes from the same code and supercells as its levels, with no dispersion forces. The rev-vdW-DF2 value comes from single points in VASP on r²SCAN's structures and spins, at each charge within 0.5 eV of the lowest in r²SCAN. HSE06's and rev-vdW-DF2's formation energies haven't been checked against measurements. HSE06's value rests on elemental Pd, and a hybrid is poorly suited to a metal with partly filled d bands.", "r²SCAN": {"program": "VASP, shifted towards our DFT code", "charge": 0, "energy_eV": 7.75}, "HSE06": {"program": "our DFT code", "charge": 0, "energy_eV": 7.28, "by_charge_with_fermi_level_at_valence_band_top_eV": {"+4": 6.11, "+2": 6.18, "+1": 6.37, "0": 7.28}}, "rev-vdW-DF2": {"program": "VASP, shifted towards our DFT code", "charge": 0, "energy_eV": 7.52}, "agreement": {"on_the_sign": "they agree", "spread_eV": 0.47, "spread_as_percent_of_the_mean_size": 6}}, "explaining_quantities": {"about": "These are for the first supercell, and the charges that came out stable, except those whose energy is only an estimate. Each functional relaxes from the last one's structure, and stops once it's predicted to gain under 8 meV more (16 in r²SCAN, after its first step), so distances may be a few hundredths of an Å off its own minimum, or still the last one's. One k-point can split bonds that should be equal, by as much as 6% for a soft centre in a narrow gap, and so a splitting of that size doesn't show a real distortion. A guest's move off its site may be false too. Orbitals are Kohn–Sham ones at the supercell's one k-point, which misses the band edges, and count from that functional's own valence-band top with no correction for the cell's charge, so they aren't transition levels. The nearest atoms needn't all be bonded.", "host_band_edges_on_r²SCAN's_structure_with_the_mean_potentials_aligned": {"r²SCAN": {"valence_band_top_eV": 0.0, "conduction_band_bottom_eV": 2.61}, "HSE06": {"valence_band_top_eV": -0.48, "conduction_band_bottom_eV": 2.66}}, "host_static_permittivity_in_r²SCAN_principal_values": [9.8, 9.8, 10.4], "r²SCAN": {"moments_and_shares": "within VASP's atomic spheres", "by_charge": {"+4": {"nearest_atoms_Å": {"Si": [2.25, 2.28, 2.29, 2.32], "C": [2.65, 2.76, 2.76, 2.77]}, "largest_move_of_a_host_atom_Å": 2.58, "the_cell's_moment_μB": 0, "highest_filled_orbital": {"eV": -0.37, "percent_on_the_guest": 1}, "lowest_empty_orbital": {"eV": 1.24, "percent_on_the_guest": 10}}, "+2": {"nearest_atoms_Å": {"C": [1.85, 2.1, 2.11], "Si": [2.17, 2.17]}, "largest_move_of_a_host_atom_Å": 0.48, "the_cell's_moment_μB": 0, "highest_filled_orbital": {"eV": -0.33, "percent_on_the_guest": 3}, "lowest_empty_orbital": {"eV": 0.7, "percent_on_the_guest": 29}}, "+1": {"nearest_atoms_Å": {"C": [1.95, 2.03, 2.15], "Si": [2.13, 2.21, 2.33]}, "largest_move_of_a_host_atom_Å": 0.52, "the_cell's_moment_μB": 1, "moment_on_the_guest_μB": 0.15, "highest_filled_orbital": {"eV": 0.17, "percent_on_the_guest": 25}, "lowest_empty_orbital": {"eV": 1.08, "percent_on_the_guest": 28}}, "0": {"nearest_atoms_Å": {"C": [1.99, 2.01, 2.17], "Si": [2.1, 2.24, 2.28, 2.44]}, "largest_move_of_a_host_atom_Å": 0.52, "the_cell's_moment_μB": 0, "highest_filled_orbital": {"eV": 0.6, "percent_on_the_guest": 30}, "lowest_empty_orbital": {"eV": 2.85, "percent_on_the_guest": 12}}}}, "HSE06": {"moments_and_shares": "Hirshfeld's and Voronoi's, in our DFT code", "by_charge": {"+4": {"nearest_atoms_Å": {"Si": [2.24, 2.28, 2.29, 2.33], "C": [2.63, 2.76, 2.77, 2.78]}, "largest_move_of_a_host_atom_Å": 2.58, "the_cell's_moment_μB": 0, "highest_filled_orbital": {"eV": -0.38, "percent_on_the_guest": 0}, "lowest_empty_orbital": {"eV": 1.92, "percent_on_the_guest": 7}}, "+2": {"nearest_atoms_Å": {"C": [1.84, 2.09, 2.1], "Si": [2.18, 2.18]}, "largest_move_of_a_host_atom_Å": 0.48, "the_cell's_moment_μB": 0, "highest_filled_orbital": {"eV": -0.34, "percent_on_the_guest": 1}, "lowest_empty_orbital": {"eV": 1.38, "percent_on_the_guest": 17}}, "+1": {"nearest_atoms_Å": {"C": [1.94, 2.02, 2.13], "Si": [2.14, 2.21, 2.33]}, "largest_move_of_a_host_atom_Å": 0.52, "the_cell's_moment_μB": 1, "moment_on_the_guest_μB": 0.16, "highest_filled_orbital": {"eV": 0.15, "percent_on_the_guest": 12}, "lowest_empty_orbital": {"eV": 1.65, "percent_on_the_guest": 14}}, "0": {"nearest_atoms_Å": {"C": [1.98, 2.0, 2.15], "Si": [2.11, 2.25, 2.28, 2.44]}, "largest_move_of_a_host_atom_Å": 0.52, "the_cell's_moment_μB": 0, "highest_filled_orbital": {"eV": 0.62, "percent_on_the_guest": 14}, "lowest_empty_orbital": {"eV": 3.39, "percent_on_the_guest": 3}}}}, "DD-RSH-CAM": {"moments_and_shares": "Hirshfeld's and Voronoi's, in our DFT code", "by_charge": {"+4": {"nearest_atoms_Å": {"Si": [2.24, 2.28, 2.28, 2.33], "C": [2.64, 2.77, 2.78, 2.79]}, "largest_move_of_a_host_atom_Å": 2.59, "the_cell's_moment_μB": 0, "highest_filled_orbital": {"eV": -0.39, "percent_on_the_guest": 0}, "lowest_empty_orbital": {"eV": 2.23, "percent_on_the_guest": 6}}, "+2": {"nearest_atoms_Å": {"C": [1.84, 2.09, 2.09], "Si": [2.18, 2.18]}, "largest_move_of_a_host_atom_Å": 0.48, "the_cell's_moment_μB": 0, "highest_filled_orbital": {"eV": -0.34, "percent_on_the_guest": 1}, "lowest_empty_orbital": {"eV": 1.68, "percent_on_the_guest": 16}}, "+1": {"nearest_atoms_Å": {"C": [1.94, 2.02, 2.13], "Si": [2.14, 2.22, 2.33]}, "largest_move_of_a_host_atom_Å": 0.52, "the_cell's_moment_μB": 1, "moment_on_the_guest_μB": 0.16, "highest_filled_orbital": {"eV": 0.1, "percent_on_the_guest": 10}, "lowest_empty_orbital": {"eV": 1.94, "percent_on_the_guest": 13}}, "0": {"nearest_atoms_Å": {"C": [1.98, 2.0, 2.16], "Si": [2.11, 2.24, 2.28, 2.44]}, "largest_move_of_a_host_atom_Å": 0.52, "the_cell's_moment_μB": 0, "highest_filled_orbital": {"eV": 0.6, "percent_on_the_guest": 13}, "lowest_empty_orbital": {"eV": 3.61, "percent_on_the_guest": 3}}}}}, "structure": {"host": {"relaxed_in": "r²SCAN", "relaxed_by": "our DFT code", "cell": {"a": 3.078, "c": 10.077}, "sites": [["Si", "2a", 0, 0, 0], ["Si", "2b", "1/3", "2/3", 0.2501], ["C", "2a", 0, 0, 0.1874], ["C", "2b", "1/3", "2/3", 0.4381]], "starting_structure": "a calculated one from the Alexandria database"}, "defect_in_r²SCAN": {"supercell_vectors_Å": [[0.0, 0.0, 10.077], [9.233, 5.331, 0.0], [0.0, 10.662, 0.0]], "the_16_nearest_atoms_from_the_guest_by_charge_Å": {"+4": [["Si", -0.26, -1.76, 1.38], ["Si", 1.67, 0.92, 1.25], ["Si", -1.7, 0.89, 1.25], ["Si", -0.01, -0.09, -2.32], ["C", -0.01, 1.73, -2.01], ["C", 1.48, -2.15, 0.89], ["C", -1.59, -0.99, -2.03], ["C", 1.57, -1.01, -2.05], ["C", -1.57, 2.59, 0.52], ["C", 1.54, 2.62, 0.53], ["C", -3.12, -0.07, 0.53], ["C", 3.13, -0.01, 0.53], ["C", -1.56, -2.75, 0.54], ["Si", 1.55, 2.59, -1.36], ["Si", -1.57, 2.58, -1.37], ["Si", 3.1, -0.07, -1.37]], "+2": [["C", 1.6, 0.92, -0.15], ["C", -1.97, 0.74, 0.08], ["C", -0.33, -2.08, 0.08], ["Si", -0.59, 1.88, 0.9], ["Si", 1.34, -1.45, 0.9], ["Si", -1.96, -1.13, 0.79], ["Si", 1.34, 0.77, -2.0], ["Si", -1.87, 0.74, -1.85], ["Si", -0.29, -1.99, -1.85], ["C", -0.29, 1.62, -2.46], ["C", 1.26, -1.07, -2.46], ["C", -0.33, 1.63, 2.69], ["C", 1.25, -1.11, 2.68], ["C", -1.83, -1.06, -2.43], ["Si", -0.31, -0.18, 3.25], ["C", -1.86, -1.07, 2.63]], "+1": [["C", 1.4, 1.36, 0.05], ["C", -0.33, -2.0, 0.19], ["Si", 1.37, -1.31, 0.99], ["C", -1.92, 0.94, 0.17], ["Si", -0.33, 1.98, 0.92], ["Si", -1.92, -0.97, 0.89], ["Si", 1.33, 0.98, -1.81], ["Si", -0.27, -1.85, -1.75], ["Si", -1.85, 0.91, -1.74], ["C", 1.29, -0.89, -2.34], ["C", -0.28, 1.8, -2.37], ["C", -1.81, -0.9, -2.34], ["C", 1.3, -0.95, 2.78], ["C", -0.27, 1.79, 2.75], ["Si", -0.27, -0.02, 3.33], ["C", -1.82, -0.91, 2.73]], "0": [["C", -0.57, -1.91, 0.08], ["C", 1.55, 1.26, 0.21], ["Si", 1.75, -0.61, 1.0], ["C", -1.84, 1.13, 0.19], ["Si", -1.9, -0.81, 0.88], ["Si", -0.19, 2.09, 0.89], ["Si", -0.26, -1.69, -1.75], ["Si", 1.42, 1.11, -1.73], ["Si", -1.76, 1.1, -1.72], ["C", 1.35, -0.72, -2.32], ["C", -1.76, -0.7, -2.36], ["C", -0.17, 1.97, -2.33], ["C", 1.42, -0.7, 2.8], ["C", -1.73, -0.72, 2.74], ["Si", -0.17, 0.18, 3.33], ["C", -0.17, 1.98, 2.74]]}}}, "notes": {"on all the methods": ["Charges from +4 to 0 were calculated, in a supercell of 96 atoms whose images lie 10.1 Å apart. There, at one mean-value k-point, away from Γ, VASP relaxed 88 defect structures with PBEsol, and then, with r²SCAN, the best at each charge that the defect held. A relaxation stops, often at its first step in the second functional, once it is predicted to gain under 4 meV more in the first or 8 meV in the second (16 after its first step), and that gain is counted. One that runs out of steps may have up to 50 meV left. The size correction (after Kumagai and Oba) uses a static permittivity of 9.8 to 10.4 by axis. Of the structures in PBEsol, 48 began from random places, at charges of +3, +2, +1 and 0, and three of these came to no usable end. Where PBEsol left other forms near the best there, the lowest few were relaxed in r²SCAN too. Last, five in PBEsol began from the best structure of a nearby charge. That stage, with its finds carried to nearby charges, lowered the first supercell's own state by 0.10 eV at +1 and 0.08 eV at 0. Since the first supercell's size can decide between close structures, one more of them, at a charge of +2, was relaxed in r²SCAN in a larger one too. No clearly lower state came of that. After all that, one more structure was supplied, since other runs of ours suggested a lower state or a further stable charge. At +4 there was one that we had reached by relaxations, at this charge or others, from a starting structure with the guest in a host atom's place and that atom beside it. That one was relaxed in r²SCAN in the first supercell and, if it was sound there, in the larger one, which decides. That lowered r²SCAN's own state by 0.95 eV at +4. Each form that we had reached so was also tried in PBEsol at any nearby charge where it seemed promising, and only the best were supplied.", "But for what was supplied, only its likeliest places and some random ones were calculated, so a lower one may have been missed.", "A guest that takes a host atom's site, and leaves that atom between the others, can count as this defect too, but the search often misses such forms. The values aren't compared with those of the two as separate defects, which may cost less.", "At a charge of +4 it has in effect taken one C's site in the first supercell, so the atom without a site is the host's.", "Only the nearest neighbours are listed, so longer bonds may be left out.", "Every value leaves out spin–orbit coupling, which in r²SCAN hardly changes the host's gap.", "The host was relaxed with its symmetry kept. On a coarser k-mesh that both codes took, VASP's gap with the supercell's PAW files differs from our DFT code's in HSE06 by +0.004 eV (+0.1%), and in DD-RSH-CAM by +0.027 eV (+0.8%).", "DD-RSH-CAM's share of exact exchange comes from the electronic permittivity in r²SCAN, and wasn't made self-consistent. Fitted to the screening in the random-phase approximation on r²SCAN's bands, its inverse range is 1.45 Å⁻¹.", "The search can still miss a lower structure. In 91 settled defects of a random sample, twelve further random starting structures at each charge that they held lowered the least energy at some Fermi level by over 0.1 eV in 11, in r²SCAN's first supercell. The median of those falls was 0.4 eV (17% of the gap), and the largest 1.9 eV. Counting unstable charges too, 27 of 424 states fell by over 0.1 eV. This record's values include no such further random structures.", "At a charge of +1 and 0, the stage with random starts replaced the search's earlier state, for a gain of under 0.5 eV. That earlier state didn't go on to any larger supercell or hybrid, where it could be the lower. ", "To scale any error here, 0.1 eV is 3.2% of this crystal's gap in HSE06. The tests and other runs of ours that the methods' notes cite mostly used earlier builds of the programs."], "on r²SCAN": ["Aligned by the mean electrostatic potential, HSE06's valence-band top lies 0.48 eV below r²SCAN's, and its conduction-band bottom 0.05 eV above r²SCAN's, whose gap is 2.61 eV with the supercell's settings. Unless it is said below, a deep level stays put while those edges move, so its depth changes by that edge's shift.", "With r²SCAN, VASP also relaxed the states that are stable or nearly so in a larger supercell, of 184 atoms whose images lie 13.0 Å apart, and corrected them likewise. That changed their energies by −0.23 eV at +4, −0.10 eV at +3, −0.01 eV at +2, −0.05 eV at +1 and −0.06 eV at 0. The results include those changes, while the structures and the relaxation that follows a capture are the first cell's. Any other charge takes the change of the nearest one that was repeated. Counting from the valence-band top, the first cell alone gave (+4/+2) at 0.09 eV; (+2/+1) at 0.39 eV; (+1/0) at 1.12 eV. A still larger cell might move (+4/+2) by up to as much again, either way.", "The level (+4/+2) takes more than one electron at once (negative U), and there the charge +3 lies 0.31 eV higher.", "At a charge of +2, it has 3 C at 1.85 to 2.11 Å and 2 Si at 2.17 Å. At a charge of +1, with one unpaired electron and 63% of the atoms' spin on one C and one Pd, it has 3 C at 1.95 to 2.15 Å and 3 Si at 2.13 to 2.33 Å. At a charge of +4, it has 4 Si at 2.25 to 2.32 Å and 1 C at 2.65 Å, and one C atom has moved 2.6 Å away from it, and two C have formed a bond of 1.29 Å. At a charge of 0, it has 3 C at 1.99 to 2.17 Å and 3 Si at 2.10 to 2.28 Å.", "From its element at 0 K, whatever else that would form, it costs 0.73 eV less.", "At a charge of +1 the defect can capture an electron from the conduction-band bottom, which frees 2.03 eV. The atoms then move, by 1.1 amu^½ Å in mass-weighted distance, and give 0.42 eV to phonons, so the emission peaks at 1.61 eV. Of that relaxation, 0.10 eV is the correction for the cell's size, mostly for the ions' polarisation beyond it. The motion and its forces are only those within the cell. By the forces that set off that motion, the phonons' mean energy is 69 meV, and so the Huang–Rhys factor is 6.1. That makes the band 0.40 eV wide at half its height in the cold, and 0.43 eV at 300 K. The two states' parabolas cross 1.5 eV up, which is the classical barrier to capture without light. Any error in HSE06's gap passes into these energies. Stiff modes rule the phonons' mean energy, so the Huang–Rhys factor is a lower bound. This isn't the light of a transition within Pd's own d or f shells, which wasn't calculated. In our tests of an earlier version of this method in GaN, emission peaks were 0.15 to 0.9 eV too low, or 4 to 26% of its gap.", "Where Pd has a partly filled d or f shell, its levels are less sure, since r²SCAN misplaces such a shell. No run was made at a negative charge, since the search stops where PBEsol shows no level of the defect's own for more electrons, so such a state isn't ruled out. That near the valence-band top, and at so high a charge, (+4/+2) may not lie in the gap at all, given the error of the correction for the cell's size.", "The size correction reaches 3.5 eV in the first supercell, so the energy at a charge of +4 and +3 is less sure. The level (+4/+2) lies inside r²SCAN's own valence band, and would leave the gap if it moved with that edge to HSE06's. The level (+2/+1) lies inside r²SCAN's own valence band, and would leave the gap if it moved with that edge to HSE06's. HSE06 often makes so wide a gap too narrow, by a few tenths of an eV or, in the widest, by over 2 eV, so levels may lie further from one edge or both than is given, and one just inside the true gap may be missed. The edges' error also passes into the formation energies of charged states, and of those with a shallow or localised carrier.", "The chemical potentials rest on energies at 0 K in r²SCAN, by our DFT code, of the elements, the host and any competing phases, each relaxed within its symmetry and searched for lower magnetic states in small cells. Those phases were picked from lists of known and predicted crystals by earlier calculations and learned potentials' estimates, so one may have been missed. Unmeasured cells that seem to be only the host with a little of the guest weren't counted."], "on HSE06": ["Our DFT code then relaxed the perfect cell and seven of the defect's structures in HSE06, on the same lattice. The perfect cell's atoms hardly moved. The valence-band top and the gap of 3.14 eV are HSE06's by our DFT code for the crystal's own cell, whose atoms were relaxed likewise, but on a k-mesh and with its symmetry kept. That hardly changed the gap.", "At each structure's end our DFT code searched for a lower electronic state, with the net spin free. The atoms were held in that search, so it can miss a state that is lower only once they have moved. For the states that count it found none more than 0.03 eV lower.", "Last, this hybrid relaxed the defect straight from each supplied structure. At +4 that gave the state that counts, whose gain on relaxing is from there.", "With r²SCAN, VASP also relaxed the states that are stable or nearly so in a larger supercell, of 184 atoms whose images lie 13.0 Å apart, and corrected them likewise. That changed their energies by −0.23 eV at +4, −0.10 eV at +3, −0.01 eV at +2, −0.05 eV at +1 and −0.06 eV at 0. HSE06 wasn't run in that cell, and its energies at those charges are given the same changes. A still larger cell might move a level by up to as much again, either way. Any other charge takes the change of the nearest one that was repeated.", "As the Fermi level rises through the gap, the defect's charge goes from +4 to +2, then +1, then 0. (+4/+2) lies 0.03 eV above the valence-band top and 3.11 eV below the conduction-band bottom. It takes more than one electron at once (negative U), and there the charge +3 lies 0.36 eV higher. (+2/+1) lies 0.19 eV above the valence-band top and 2.95 eV below the conduction-band bottom. (+1/0) lies 0.92 eV above the valence-band top and 2.22 eV below the conduction-band bottom. No negative state was found to be stable in the gap.", "Counting from the valence-band top, the study from r²SCAN's energies, in the same gap, has (+4/+2) at 0.20 eV; (+2/+1) at 0.35 eV; (+1/0) at 1.11 eV.", "At a charge of +2, it has 3 C at 1.84 to 2.10 Å and 2 Si at 2.18 Å. At a charge of +1, with one unpaired electron and 53% of the atoms' spin on one C and one Pd, it has 3 C at 1.94 to 2.13 Å and 3 Si at 2.14 to 2.33 Å. At a charge of +4, it has 4 Si at 2.24 to 2.33 Å and 1 C at 2.63 Å, and one C atom has moved 2.6 Å away from it, and two C have formed a bond of 1.28 Å. At a charge of 0, it has 3 C at 1.98 to 2.15 Å and 3 Si at 2.11 to 2.28 Å.", "The defect's own relaxation in HSE06 gained 0.03 eV at +4, 0.03 eV at +3, 0.02 eV at +2, 0.01 eV at +1 and 0.01 eV at 0.", "At a charge of +1 the defect can capture an electron from the conduction-band bottom, which frees 2.22 eV. The atoms then move, by 1.1 amu^½ Å in mass-weighted distance, and give 0.45 eV to phonons, so the emission peaks at 1.78 eV. Of that relaxation, 0.10 eV is the correction for the cell's size, mostly for the ions' polarisation beyond it. The motion and its forces are only those within the cell. By the forces that set off that motion, the phonons' mean energy is 72 meV, and so the Huang–Rhys factor is 6.2. That makes the band 0.42 eV wide at half its height in the cold, and 0.45 eV at 300 K. The two states' parabolas cross 1.8 eV up, which is the classical barrier to capture without light. Any error in HSE06's gap passes into these energies. Stiff modes rule the phonons' mean energy, so the Huang–Rhys factor is a lower bound. This isn't the light of a transition within Pd's own d or f shells, which wasn't calculated. This hybrid's light, as it's calculated here, wasn't checked against measurement.", "Where Pd has a partly filled d or f shell, its levels are less sure, since its starting structures and spins come mostly from semilocal functionals, and a hybrid too can misplace such a shell. No run was made at a negative charge, since the search stops where PBEsol shows no level of the defect's own for more electrons, so such a state isn't ruled out. That near the valence-band top, and at so high a charge, (+4/+2) and (+2/+1) may not lie in the gap at all, given the error of the correction for the cell's size.", "HSE06 often makes so wide a gap too narrow, by a few tenths of an eV or, in the widest, by over 2 eV, so levels may lie further from one edge or both than is given, and one just inside the true gap may be missed.", "The search can miss holes that are trapped on separate anions, and the hybrid was given a further start for them only where its notes say so, on one choice of atoms. So a state with several holes may lie lower than any here, by some tenths of an eV or more, which would move or add levels on the valence band's side."], "on DD-RSH-CAM": ["Our DFT code then relaxed the perfect cell and seven of the defect's structures in DD-RSH-CAM, on the same lattice. The perfect cell's atoms hardly moved. The valence-band top and the gap of 3.34 eV are DD-RSH-CAM's by our DFT code for the crystal's own cell, whose atoms were relaxed likewise, but on a k-mesh and with its symmetry kept. That hardly changed the gap. DD-RSH-CAM's share of exact exchange falls from 100% at short range to 15% at long range, which is the inverse of the crystal's electronic permittivity, and is half way between at 0.3 Å.", "At each structure's end our DFT code searched for a lower electronic state, with the net spin free. The atoms were held in that search, so it can miss a state that is lower only once they have moved. For the states that count it found none more than 0.03 eV lower.", "Last, this hybrid relaxed the defect straight from each supplied structure. At +4 that gave the state that counts, whose gain on relaxing is from there.", "With r²SCAN, VASP also relaxed the states that are stable or nearly so in a larger supercell, of 184 atoms whose images lie 13.0 Å apart, and corrected them likewise. That changed their energies by −0.23 eV at +4, −0.10 eV at +3, −0.01 eV at +2, −0.05 eV at +1 and −0.06 eV at 0. DD-RSH-CAM wasn't run in that cell, and its energies at those charges are given the same changes. A still larger cell might move a level by up to as much again, either way. Any other charge takes the change of the nearest one that was repeated.", "As the Fermi level rises through the gap, the defect's charge goes from +4 to +2, then +1, then 0. (+4/+2) lies 0.26 eV above the valence-band top and 3.08 eV below the conduction-band bottom. It takes more than one electron at once (negative U), and there the charge +3 lies 0.45 eV higher. (+2/+1) lies 0.31 eV above the valence-band top and 3.03 eV below the conduction-band bottom. (+1/0) lies 1.06 eV above the valence-band top and 2.28 eV below the conduction-band bottom. No negative state was found to be stable in the gap.", "Counting from the valence-band top, the study from r²SCAN's energies, in HSE06's gap of 3.1 eV, has (+4/+2) at 0.20 eV; (+2/+1) at 0.35 eV; (+1/0) at 1.11 eV. That puts (+4/+2) 2.94 eV, (+2/+1) 2.79 eV and (+1/0) 2.03 eV below HSE06's conduction-band bottom.", "At a charge of +2, it has 3 C at 1.84 to 2.09 Å and 2 Si at 2.18 Å. At a charge of +1, with one unpaired electron and 54% of the atoms' spin on one C and one Pd, it has 3 C at 1.94 to 2.13 Å and 3 Si at 2.14 to 2.33 Å. At a charge of +4, it has 4 Si at 2.24 to 2.33 Å and 1 C at 2.64 Å, and one C atom has moved 2.6 Å away from it, and two C have formed a bond of 1.28 Å. At a charge of 0, it has 3 C at 1.98 to 2.16 Å and 3 Si at 2.11 to 2.28 Å.", "The defect's own relaxation in DD-RSH-CAM gained 0.03 eV at +4, 0.03 eV at +3, 0.01 eV at +2, 0.01 eV at +1 and 0.01 eV at 0.", "At a charge of +1 the defect can capture an electron from the conduction-band bottom, which frees 2.28 eV. The atoms then move, by 1.1 amu^½ Å in mass-weighted distance, and give 0.45 eV to phonons, so the emission peaks at 1.84 eV. Of that relaxation, 0.10 eV is the correction for the cell's size, mostly for the ions' polarisation beyond it. The motion and its forces are only those within the cell. By the forces that set off that motion, the phonons' mean energy is 73 meV, and so the Huang–Rhys factor is 6.1. That makes the band 0.43 eV wide at half its height in the cold, and 0.45 eV at 300 K. The two states' parabolas cross 1.9 eV up, which is the classical barrier to capture without light. Any error in DD-RSH-CAM's gap passes into these energies. Stiff modes rule the phonons' mean energy, so the Huang–Rhys factor is a lower bound. This isn't the light of a transition within Pd's own d or f shells, which wasn't calculated. This hybrid's light, as it's calculated here, wasn't checked against measurement.", "Where Pd has a partly filled d or f shell, its levels are less sure, since its starting structures and spins come mostly from semilocal functionals, and a hybrid too can misplace such a shell. No run was made at a negative charge, since the search stops where PBEsol shows no level of the defect's own for more electrons, so such a state isn't ruled out. That near the valence-band top, and at so high a charge, (+4/+2) may not lie in the gap at all, given the error of the correction for the cell's size.", "The search can miss holes that are trapped on separate anions, and the hybrid was given a further start for them only where its notes say so, on one choice of atoms. So a state with several holes may lie lower than any here, by some tenths of an eV or more, which would move or add levels on the valence band's side."]}, "run_times": ["HSE06 single point, with a search for lower states, in our DFT code (96 atoms): 147 s on 8 vCPUs (AMD EPYC).", "HSE06 relaxation, with a search for lower states, in our DFT code, 2 runs (96 to 97 atoms): 65 to 547 s each on 8 vCPUs (AMD EPYC, Intel Xeon).", "HSE06 band edges of the host in our DFT code, 2 runs (8 atoms): 6 to 9 s each on 16 vCPUs (AMD EPYC).", "HSE06 relaxation of the host's own cell in our DFT code (8 atoms): 11 s on 8 vCPUs (AMD EPYC).", "HSE06 relaxation, with a search for lower states, in our DFT code, 6 runs (97 atoms): 13 to 29 s each on one H200.", "DD-RSH-CAM single point, with a search for lower states, in our DFT code (96 atoms): 237 s on 8 vCPUs (AMD EPYC).", "DD-RSH-CAM relaxation, with a search for lower states, in our DFT code, 2 runs (96 to 97 atoms): 75 to 354 s each on 8 vCPUs (AMD EPYC, Intel Xeon).", "DD-RSH-CAM band edges of the host in our DFT code, 2 runs (8 atoms): 7 to 9 s each on 16 vCPUs (AMD EPYC).", "DD-RSH-CAM relaxation of the host's own cell in our DFT code (8 atoms): 19 s on 8 vCPUs (AMD EPYC).", "DD-RSH-CAM relaxation, with a search for lower states, in our DFT code, 6 runs (97 atoms): 21 to 50 s each on one H200.", "HSE06 relaxation, with a search for lower states, in our DFT code (97 atoms): 14 s on one H100.", "HSE06 single point, with a search for lower states, in our DFT code (97 atoms): 9 s on one H200.", "DD-RSH-CAM relaxation, with a search for lower states, in our DFT code (97 atoms): 23 s on one H100.", "DD-RSH-CAM single point, with a search for lower states, in our DFT code (97 atoms): 13 s on one H200.", "HSE06 single point of a reference in our DFT code (1 atoms): 27 s on 8 vCPUs (AMD EPYC).", "r²SCAN single point, with a search for lower states, in our DFT code, 5 runs (96 to 97 atoms): 39 to 85 s each on 8 vCPUs (AMD EPYC, AMD EPYC 9755, Intel Xeon).", "r²SCAN single point of a reference in our DFT code (1 atoms): 3 s on 8 vCPUs (AMD EPYC).", "G₀W₀ of the host in our DFT code (8 atoms): 7 s on 16 vCPUs (AMD EPYC).", "G₀W₀ of a doped supercell in our DFT code, 2 runs (97 atoms): 37 to 39 s each on 16 vCPUs (AMD EPYC)."]}